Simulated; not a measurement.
{"formula": "CaIrZn", "space_group": "Imma", "property": "electric field gradients and quadrupole couplings", "method": {"name": "r²SCAN", "program": "dft", "known_error": "These runs use's own PAW data, which differ from the ground state's."}, "notes": ["The gradients are for atoms at rest. Vzz is the tensor's principal value of largest size. A coupling is the size of eQVzz/h, for the isotope's tabulated quadrupole moment Q (Stone, IAEA, INDC(NDS)-0833, 2021).", "Spin–orbit coupling is left out, which can move the gradients at and beside Ir. In our tests it moved some heavy elements' by next to nothing, and Bi's in Bi₂Se₃ by over half."], "caution": "Some of these results are doubtful; see the notes after them.", "values": {"sites": {"Ca": {"Vzz_1e21_V_per_m2": -1.16, "asymmetry": 0.72, "isotope": "43Ca", "quadrupole_coupling_size_MHz": 1.14, "highest_NQR_line_MHz": 0.231}, "Ir": {"Vzz_1e21_V_per_m2": -31.8, "asymmetry": 0.03, "Vzz_axis": "towards a neighbouring Ir", "isotope": "191Ir", "quadrupole_coupling_size_MHz": 628, "highest_NQR_line_MHz": 314}, "Zn": {"Vzz_1e21_V_per_m2": 9.2, "asymmetry": 0.99, "isotope": "67Zn", "quadrupole_coupling_size_MHz": 27.1, "highest_NQR_line_MHz": 7.19}}}, "structure": {"cell": {"a": 5.238, "b": 5.608, "c": 7.283}, "sites": [["Ca", "4e", 0, 0.25, 0.6338], ["Ir", "4a", 0, 0, 0], ["Zn", "4c", 0.25, 0.25, 0.25]], "relaxed_in": "r²SCAN", "starting_structure": "a calculated one from the Alexandria database"}, "ground_state": {"method": "r²SCAN", "program": "dft", "energy_above_hull_meV_per_atom": 24, "magnetic_order": "none"}, "notes_on_the_results": {"notes": ["Among the atoms of Ir, Vzz lies along 2 different directions.", "By Löwdin's projections in the DFT code, Ir's d orbitals hold 8.36 electrons, and dxy + dx²−y² − (dxz + dyz)/2 − dz² is +0.16, with z along the axis of Vzz. These counts move charge from anions to cations, so they compare only between sites with like neighbours, and to about 0.03 electron. A positive imbalance makes Vzz more positive, but uneven p orbitals, which aren't counted, often outweigh it.", "The gradient at Ir is less sure than the known error says.", "At Ca and Zn, a coarser mesh of k-points may change the gradient by up to a quarter, or by 0.04 × 10²¹ V/m² where it is small.", "Where the asymmetry is near 1, Vzz's sign and axis say little."]}, "run_times": {"this_property": ["r²SCAN single point with electric field gradients (6 atoms, 3,888 k-points): 61 s on 4 vCPUs (Intel Xeon).", "r²SCAN single point with electric field gradients on a coarser k-mesh as a check (6 atoms, 12×12×12 k-mesh): 26 s on 4 vCPUs (Intel Xeon).", "r²SCAN single point (6 atoms, 800 k-points): 20 s on 4 vCPUs (AMD EPYC).", "Together these used 7.1 vCPU-minutes."]}}